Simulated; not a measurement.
{"formula": "PbTaF7", "space_group": "P2_1/m", "property": "orbital make-up of the electronic states", "method": {"name": "r²SCAN, with Löwdin's projections of the states", "program": "our DFT code", "known_error": "In our tests on 61 crystals, our DFT code and VASP agreed within 0.05 eV on a centre and 1 point on a share nine times in ten, but another choice of orbitals often changes a share by 10 to 60% of itself, and typically moves a centre by 0.1 eV, or by 0.3 for an early metal's d and 0.7 for a metal's p."}, "notes": ["Our DFT code projects the states on free atoms' orbitals, made orthogonal by Löwdin's method, and our own script averages over energy, so counts and shares are approximate.", "A shell's centre is the mean energy of the middle 80% of its filled states, over all its element's atoms, and its marks are the means around their 10% and 90% points. Its count includes its share of the bonds, so a formally empty shell has one too.", "What a shell has below the lowest energy that is counted, as in the 2s bands of N, O and F, is left out, so its count can be short.", "Energies are from the valence-band top, and states are counted down to −12 eV, or −17 for Pb 6s. A shell may have gaps between its marks, so its centre is a mean and needn't be a level. Weight in a distant band can pull a mark far out, and the centre too.", "The shares of the highest filled and the lowest empty state are means over any states that are degenerate with them. Those within 0.3 eV can differ, since a flatter band nearby can outweigh that state.", "The rest of the states lies in shells that aren't named, such as most elements' outer s, or in no orbital, as between the atoms. Most metals' empty p shells aren't projected on, so their neighbours' counts and shares take in part of that weight.", "These states are calculated without spin–orbit coupling, which would split Pb 6p and Ta 5d.", "The remaining notes are on the crystal's structure and ground state.", "The gap of a halide in r²SCAN is typically 25 to 35% too narrow, by our tests.", "With spin–orbit coupling a gap in r²SCAN is usually too narrow, so it needn't be nearer the real one than the gap without."], "structure": {"cell": {"a": 4.9, "b": 7.32, "c": 6.79, "beta": 93.92}, "sites": [["Pb", "2e", 0.0147, 0.25, 0.3187], ["Ta", "2e", 0.4639, 0.25, 0.7841], ["F", "2e", 0.1614, 0.25, 0.9488], ["F", "2e", 0.5937, 0.25, 0.5118], ["F", "2e", 0.6381, 0.25, 0.0543], ["F", "4f", 0.1969, 0.0774, 0.6403], ["F", "4f", 0.3264, 0.5303, 0.2097]], "relaxed_in": "r²SCAN", "starting_structure": "a calculated one from the Materials Project"}, "values": {"filled_shells": {"Pb 6s": {"electrons_per_atom": 1.9, "centre_eV": -3.57, "lower_mark_eV": -6.1, "upper_mark_eV": -0.3}, "Pb 6p": {"electrons_per_atom": 0.6, "centre_eV": -3.38, "lower_mark_eV": -4.6, "upper_mark_eV": -1.6}, "Ta 5d": {"electrons_per_atom": 2.0, "centre_eV": -4.1, "lower_mark_eV": -4.7, "upper_mark_eV": -3.0}, "F 2p": {"electrons_per_atom": 5.5, "centre_eV": -2.37, "lower_mark_eV": -4.4, "upper_mark_eV": -0.9}}, "shares_within_0.3_eV_of_the_valence_band_top_percent": {"F 2p": 65, "Pb 6s": 32, "Ta 5d": 1, "Pb 6p": 1, "the rest": 2}, "shares_within_0.3_eV_of_the_conduction_band_bottom_percent": {"Ta 5d": 71, "F 2p": 19, "Pb 6p": 4, "the rest": 5}, "shares_of_the_highest_filled_state_percent": {"F 2p": 68, "Pb 6s": 30, "Ta 5d": 1, "the rest": 1}, "shares_of_the_lowest_empty_state_percent": {"Ta 5d": 70, "F 2p": 14, "Pb 6p": 11, "the rest": 5}}, "ground_state": {"method": "r²SCAN", "program": "our DFT code", "energy_above_hull_meV_per_atom": 0, "magnetic_order": "none"}, "run_times": {"this_property": ["Our DFT code, r²SCAN single point with density of states (18 atoms, 80 k-points, 768-point k-mesh for the density of states): 32 s on 16 vCPUs (AMD EPYC)."]}}